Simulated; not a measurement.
{"formula": "TaI2Cl3", "space_group": "P-1", "property": "point defect", "of": {"defect": "O on Cl's site", "site": ["Cl", "2i", 0.0983, 0.783, 0.6057]}, "method": {"name": "r²SCAN+rVV10 supercell at one k-point, searched from several starting structures in PBEsol, corrected for its size, and set against HSE06's band edges", "program": "VASP 6.6.1, with our DFT code for the band edges and the permittivity, and pydefect 0.10.1 for the correction", "known_error": "Twenty-four acceptors' levels were 0.26 eV from measured ones on average, and mostly too deep, and localised holes were up to 0.8 eV too deep; formation energies were 0.5 eV off for Schottky and Frenkel pairs, nearly all in halides, and a like calculation of neutral oxygen vacancies was 0.8 eV off."}, "notes": ["The remaining notes are on the crystal's structure and ground state.", "With spin–orbit coupling a gap in r²SCAN+rVV10 is usually too narrow, so it needn't be nearer the real one than the gap without."], "caution": "Some of these results are doubtful; see the notes after them.", "structure": {"cell": {"a": 6.223, "b": 6.971, "c": 10.429, "alpha": 109.41, "beta": 91.84, "gamma": 112.48}, "sites": [["Ta", "2i", 0.1092, 0.2384, 0.2195], ["I", "2i", 0.2911, 0.1741, 0.9622], ["I", "2i", 0.4962, 0.6072, 0.3456], ["Cl", "2i", 0.0983, 0.783, 0.6057], ["Cl", "2i", 0.0779, 0.5803, 0.8567], ["Cl", "2i", 0.2706, 0.0045, 0.2522]], "relaxed_in": "r²SCAN+rVV10", "starting_structure": "a calculated one from the Open Quantum Materials Database"}, "values": {"host_band_gap_eV": 2.44, "stable_charges": [1, 0, -1], "transition_levels": [{"charges": "+1/0", "above_valence_band_eV": null, "below_conduction_band_eV": null}, {"charges": "0/-1", "above_valence_band_eV": 1.14, "below_conduction_band_eV": 1.31, "kind": "hole localised at the defect"}], "formation_energy_with_fermi_level_at_valence_band_top_eV": {"+1": 1.57, "0": 1.79, "-1": 2.92}, "formation_energy_with_fermi_level_in_mid_gap_eV": 1.7, "growth_for_these_energies": {"chemical_potentials_from_elements_at_0_K_eV": {"O": -3.82, "Cl": -1.67}, "in_equilibrium_with": ["the phases into which the crystal would decompose, in its place", "solid TaCl₅ from the Materials Project", "solid TaI₅ from the Materials Project", "solid TaI₂Cl₂ from the Materials Project", "solid TaOCl₃ from the Materials Project"]}, "unpaired_electrons": {"+1": 0, "0": 1, "-1": 0}, "capture_of_a_carrier": {"charge_before": 0, "captures": "electron", "zero_phonon_line_eV": 1.31, "relaxation_energy_eV": 0.61, "mean_phonon_energy_meV": 19, "huang_rhys_factor": 32.3, "classical_barrier_to_nonradiative_capture_eV": 0.2, "emission_peak_if_radiative_eV": 0.7, "emission_width_at_300_K_eV": 0.43}}, "ground_state": {"method": "r²SCAN+rVV10", "program": "our DFT code", "energy_above_hull_meV_per_atom": 15, "magnetic_order": "none"}, "notes_on_the_results": {"notes": ["Charges from +1 to −1 were calculated, in a supercell of 48 atoms whose images lie 12.0 Å apart. There, at one mean-value k-point, away from Γ, VASP relaxed twelve defect structures with PBEsol, and then, with r²SCAN+rVV10, the best at each charge that the defect held. A relaxation stops, often at its first step in the second functional, once it is predicted to gain under 4 meV more in the first or 8 meV in the second, and that gain is counted. One that runs out of steps may have up to 50 meV left. The size correction (after Kumagai and Oba) uses a static permittivity of 4.9 to 8.1 by axis. Of three sites it is on the one that is lowest at a charge of −1, by 0.47 and 0.51 eV in PBEsol. Its other charges were started only there, and on another site its levels may differ.", "Aligned by the mean electrostatic potential, HSE06's valence-band top lies 0.35 eV below r²SCAN+rVV10's, and its conduction-band bottom 0.25 eV above r²SCAN+rVV10's, whose gap is 1.85 eV with the supercell's settings. These values leave out spin–orbit coupling, which narrows the ground state's gap by 0.23 eV. Unless it is said below, a deep level stays put while those edges move, so its depth changes by that edge's shift.", "The level (+1/0) isn't settled, since if the localised hole comes out too deep, it comes out too near the valence band. The crossing (+1/−1) doesn't depend on that, and lies 0.67 eV above the valence-band top. At the level (0/−1) the hole is localised on a single I (one with 1 Ta neighbour). Its energy is taken from the orbital that it empties, in the distorted cell with that orbital filled, since r²SCAN would spread it out, and moves with the valence-band top from r²SCAN to HSE06.", "At a charge of −1, it has 1 Ta at 1.73 Å, where Cl had 1 Ta at 2.28 Å. At a charge of +1, it has 1 Ta at 1.71 Å, where Cl had 1 Ta at 2.28 Å, and lies 0.7 Å off the site, and one I atom has moved 1.4 Å towards the defect's site, and two I have formed a bond of 2.73 Å. At a charge of 0 the defect has the localised hole. 68% of its orbital is on one I, with 20% on one Cl nearby. The I's bond to Ta, of 2.73 Å, lengthens by 0.14 Å.", "By these energies the crystal can't form from Cl₂ and I₂ at 1000 K and 1 bar (−1.20 eV for Cl and −1.06 eV for I), so, of the growths that its competing phases allow, the one that needs the least of those gases is taken, whether or not it is the best. These energies put the crystal 15 meV per atom above its competing phases of other formulas, which is within the functional's error, so it is taken as level with them, which narrows the chemical potentials' range or fixes them.", "At a charge of 0 the defect can capture an electron from the conduction-band bottom, which frees 1.31 eV. The atoms then move, by 6.4 amu^½ Å in mass-weighted distance, and give 0.61 eV to phonons, so the emission peaks at 0.70 eV. Of that relaxation, 0.11 eV is the correction for the cell's size, mostly for the ions' polarisation beyond it. The motion and its forces are only those within the cell. By the forces that set off that motion, the phonons' mean energy is 19 meV, and so the Huang–Rhys factor is 32. That makes the band 0.25 eV wide at half its height in the cold, and 0.43 eV at 300 K. The two states' parabolas cross 0.20 eV up, which is the classical barrier to capture without light. Any error in HSE06's gap passes into these energies. Stiff modes rule the phonons' mean energy, so the Huang–Rhys factor is a lower bound. In our tests in GaN, this method's emission peaks were 0.15 to 0.9 eV too low.", "At a charge of +1 at least one starting structure didn't settle, or rearranged the whole cell, and is left out.", "By this method a hole also traps itself in the perfect crystal, by 0.36 eV, so no more than the rest of its depth binds it to the defect.", "These numbers aren't settled, and are only for information. Counted from the valence-band top, the runs put the level (+1/0) at 0.21 eV.", "Only the nearest neighbours are listed, so longer bonds may be left out. HSE06 often makes so wide a gap too narrow, by a few tenths of an eV or, in the widest, by over 2 eV, so levels may lie further from one edge or both than is given, and one just inside the true gap may be missed. The edges' error also passes into the formation energies of charged states, and of those with a shallow or localised carrier.", "The remaining notes are on the crystal's structure and ground state.", "The crystal's relaxation moved far from the starting structure.", "In our tests on crystals of molecules, so narrow a gap in r²SCAN+rVV10 was typically 25 to 40% narrower than HSE06's."]}, "run_times": {"this_property": ["Our DFT code, r²SCAN single point (12 atoms, 24 k-points): 11 s on 4 vCPUs (Intel Xeon).", "Our DFT code, r²SCAN single point (12 atoms, 120 k-points): 15 s on 16 vCPUs (Intel Xeon).", "Our DFT code, r²SCAN single point with band energies, 2 runs (12 atoms, 24 k-points): 10 s (bands at 38 k-points) and 11 s (bands at 77 k-points) on 16 vCPUs (Intel Xeon).", "Our DFT code, r²SCAN single point with band energies, 2 runs (12 atoms): 17 s (24 k-points, bands at 15 k-points) and 36 s (60 k-points, bands at 4 k-points) on 4 vCPUs (Intel Xeon).", "Our DFT code, HSE06 single point with band energies (12 atoms, 24 k-points, bands at 3 k-points): 4.4 min on 16 vCPUs (Intel Xeon).", "Our DFT code, r²SCAN DFPT Γ-point phonons, permittivity and Born charges with their ground state (12 atoms, 48 k-points, further k-points of its own for the field's response): 78 s on 16 vCPUs (Intel Xeon).", "pydefect, finite-size charge corrections, 20 runs: 1 to 3 s each on 4 vCPUs (AMD EPYC), summing to 41 s.", "Its runs, timed or not, include those on the perfect crystal, and any on an element, but not those behind its hull of competing phases."]}}